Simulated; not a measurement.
{"formula": "MoSi2", "space_group": "I4/mmm", "property": "the elastic constants, and the bulk, shear and Young's moduli", "method": {"name": "small strains, starting from the crystal as relaxed in BLYP", "program": "our DFT code", "run_in": "BLYP", "as_run": ["Our DFT code strained the relaxed crystal, in BLYP."], "in_general": "The cell is strained slightly along each independent direction, its atoms are relaxed, and the elastic constants are read from the stresses, in the ground state's own method and magnetic order. The moduli are Hill's means for a dense polycrystal at 0 K. They say how a perfect crystal gives at first, and nothing of when it yields or breaks. Our DFT code, VASP or ABINIT gives the forces and stresses, and our own scripts fit the constants to them. Outside our DFT code they also relax the atoms, and they correct VASP's stress for its cutoff."}, "notes": ["Our DFT code strained the relaxed crystal, in BLYP."], "values": {"bulk_modulus_in_GPa": 170, "shear_modulus_in_GPa": 152, "Young's_modulus_in_GPa": 352}, "structure": {"cell": {"a": 3.277, "c": 7.961}, "sites": [["Mo", "2a", 0, 0, 0], ["Si", "4e", 0, 0, 0.3365]], "relaxed_in": "BLYP", "starting_structure": "a measured one from the Crystallography Open Database"}, "notes_on_the_results": {"notes": ["Elastic constants in GPa (atoms relaxed under strains of about 2%, x along a and y in the plane of a and b): C₁₁ = 343, C₁₂ = 80.2, C₁₃ = 70.2, C₃₃ = 410, C₄₄ = 160, C₆₆ = 152.", "A polycrystal, by Hill's mean: bulk modulus 170 GPa, shear modulus 152 GPa, Young's modulus 352 GPa, Poisson's ratio 0.16."]}, "run_times": {"this_calculation": ["Our DFT code, BLYP relaxation in a fixed cell for the elastic constants, 4 runs (3 atoms, 22×22×22 k-mesh, 3 steps): 13 to 14 s each on 16 vCPUs, summing to 54 s."]}}